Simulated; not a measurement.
{"formula": "PbTeO3", "space_group": "C2/c", "property": "orbital make-up of the electronic states", "method": {"name": "r²SCAN, with Löwdin's projections of the states", "program": "our DFT code", "known_error": "In our tests on 61 crystals, our DFT code and VASP agreed within 0.05 eV on a centre and 1 point on a share nine times in ten, but another choice of orbitals often changes a share by 10 to 60% of itself, and typically moves a centre by 0.1 eV, or by 0.3 for an early metal's d and 0.7 for a metal's p."}, "notes": ["Our DFT code projects the states on free atoms' orbitals, made orthogonal by Löwdin's method, and our own script averages over energy, so counts and shares are approximate.", "A shell's centre is the mean energy of the middle 80% of its filled states, over all its element's atoms, and its marks are the means around their 10% and 90% points. Its count includes its share of the bonds, so a formally empty shell has one too.", "What a shell has below the lowest energy that is counted, as in the 2s bands of N, O and F, is left out, so its count can be short.", "Energies are from the valence-band top, and states are counted down to −12 eV, or −17 for Pb 6s and Te 5s. A shell may have gaps between its marks, so its centre is a mean and needn't be a level. Weight in a distant band can pull a mark far out, and the centre too.", "The shares of the highest filled and the lowest empty state are means over any states that are degenerate with them. Those within 0.3 eV can differ, since a flatter band nearby can outweigh that state.", "The rest of the states lies in shells that aren't named, such as most elements' outer s, or in no orbital, as between the atoms.", "These states are calculated without spin–orbit coupling, which would split Pb 6p and Te 5p.", "The remaining notes are on the crystal's structure and ground state.", "A real form can lie above another if it is made at high pressure or temperature. DFT can also misrank two forms, as r²SCAN puts rutile above anatase, and hcp Co above bcc.", "The gap in r²SCAN is typically 20 to 30% too narrow, by our tests.", "With spin–orbit coupling a gap in r²SCAN is usually too narrow, so it needn't be nearer the real one than the gap without."], "caution": "The crystal's structure or ground state is in some doubt; see the notes after the results.", "structure": {"cell": {"a": 26.738, "b": 4.693, "c": 18.215, "beta": 107.29}, "sites": [["Pb", "8f", 0.0661, 0.2233, 0.0468], ["Pb", "8f", 0.1599, 0.2634, 0.9123], ["Pb", "8f", 0.1835, 0.1841, 0.2378], ["Te", "8f", 0.0487, 0.2245, 0.3697], ["Te", "8f", 0.0686, 0.2612, 0.706], ["Te", "8f", 0.2068, 0.3254, 0.5959], ["O", "8f", 0.0222, 0.1718, 0.4539], ["O", "8f", 0.0587, 0.3806, 0.8739], ["O", "8f", 0.0649, 0.347, 0.1872], ["O", "8f", 0.0952, 0.1691, 0.6244], ["O", "8f", 0.1187, 0.145, 0.4248], ["O", "8f", 0.1347, 0.2403, 0.7814], ["O", "8f", 0.1805, 0.3093, 0.1022], ["O", "8f", 0.2212, 0.2285, 0.7013], ["O", "8f", 0.223, 0.087, 0.3931]], "relaxed_in": "r²SCAN", "starting_structure": "a measured one from the Crystallography Open Database"}, "values": {"filled_shells": {"Pb 6s": {"electrons_per_atom": 1.9, "centre_eV": -5.23, "lower_mark_eV": -7.4, "upper_mark_eV": -0.5}, "Pb 6p": {"electrons_per_atom": 1.0, "centre_eV": -2.79, "lower_mark_eV": -5.0, "upper_mark_eV": -0.8}, "Te 5s": {"electrons_per_atom": 1.3, "centre_eV": -8.12, "lower_mark_eV": -9.8, "upper_mark_eV": -1.1}, "Te 5p": {"electrons_per_atom": 2.0, "centre_eV": -3.93, "lower_mark_eV": -5.8, "upper_mark_eV": -1.2}, "O 2p": {"electrons_per_atom": 5.0, "centre_eV": -2.37, "lower_mark_eV": -5.7, "upper_mark_eV": -0.6}}, "shares_within_0.3_eV_of_the_valence_band_top_percent": {"O 2p": 70, "Pb 6s": 15, "Te 5s": 5, "Te 5p": 5, "Pb 6p": 3, "the rest": 3}, "shares_within_0.3_eV_of_the_conduction_band_bottom_percent": {"Te 5p": 37, "Pb 6p": 30, "O 2p": 17, "Pb 6s": 1, "Te 5s": 1, "the rest": 15}, "shares_of_the_highest_filled_state_percent": {"O 2p": 69, "Pb 6s": 13, "Te 5s": 8, "Te 5p": 5, "Pb 6p": 2, "the rest": 3}, "shares_of_the_lowest_empty_state_percent": {"Te 5p": 36, "Pb 6p": 30, "O 2p": 16, "Te 5s": 1, "Pb 6s": 1, "the rest": 16}}, "ground_state": {"method": "r²SCAN", "program": "our DFT code", "energy_above_hull_meV_per_atom": 9, "magnetic_order": "none"}, "notes_on_the_results": {"notes": ["The remaining notes are on the crystal's structure and ground state.", "The crystal lies 9 meV per atom above another structure of this formula, one from the Materials Project in space group P4_1.", "The ground state's band edges weren't searched for again with spin–orbit coupling, so its gap with that may be too wide."]}, "run_times": {"this_property": ["Our DFT code, r²SCAN single point with density of states (60 atoms, 108 k-points, 576-point k-mesh for the density of states): 24 min on 16 vCPUs (Intel Xeon)."]}}